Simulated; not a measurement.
{"formula": "Tb2O2Se", "space_group": "P-3m1", "property": "effective masses", "method": {"name": "r²SCAN without spin–orbit coupling or phonons, as the bare bands' conductivity masses, averaged over each edge's carriers at 300 K", "program": "Our DFT code and BoltzTraP2 26.3.1", "known_error": "We have no test with 4f electrons in the core, and in our tests against HSE06 with spin–orbit coupling, r²SCAN's mean masses were 8% off for the electrons of 12 semiconductors and 13% off for the holes of nine, which were mostly too light."}, "notes": ["A carrier's mass is the harmonic mean over directions.", "The distance to the next band is the least at one k-point, among the states within 0.1 eV of the edge.", "Real 4f levels, which are left out, can lie within the gap, and then take the place of a band edge.", "The remaining notes are on the crystal's structure and ground state.", "Tb is calculated as trivalent, with its 4f electrons held in the core, so their moment and levels are left out. Its PAW file is pslibrary's, regenerated with an added f projector that was set by agreement with VASP.", "Tb's filled 4f level can really lie above the anions' bands, and narrow the gap greatly.", "The gap in r²SCAN is usually too narrow, unless a real 4f level lies inside it."], "structure": {"cell": {"a": 3.85, "c": 6.822}, "sites": [["Tb", "2d", "1/3", "2/3", 0.2907], ["O", "2d", "1/3", "2/3", 0.6253], ["Se", "1a", 0, 0, 0]], "relaxed_in": "r²SCAN", "starting_structure": "a calculated one from the Materials Project"}, "values": {"electron_mass_mₑ": 0.63, "electron_masses_by_direction_mₑ": {"in the ab plane": 0.57, "along c": 0.79}, "electron_density_of_states_mass_mₑ": 0.99, "effective_density_of_conduction_states_at_300_K_per_cm3": 2.5e+19, "conduction_bottom_at": "K", "distance_to_the_next_conduction_band_eV": 2.15, "hole_mass_mₑ": 0.79, "hole_masses_by_direction_mₑ": {"in the ab plane": 0.56, "along c": 4.0}, "hole_density_of_states_mass_mₑ": 1.9, "effective_density_of_valence_states_at_300_K_per_cm3": 6.8e+19, "valence_top_at": "A", "distance_to_the_next_valence_band_eV": 0.0}, "ground_state": {"method": "r²SCAN", "program": "our DFT code", "energy_above_hull_meV_per_atom": 0, "magnetic_order_without_4f_moments": "none"}, "notes_on_the_results": {"notes": ["Two bands meet at the valence top, to within 5 meV."]}, "run_times": {"this_property": ["Our DFT code, r²SCAN single point with band energies, 6 runs (5 atoms, 144 k-points): from 5 s (bands at 11 k-points) to 15 s (bands at 320 k-points) on 4 vCPUs (Intel Xeon), summing to 73 s.", "BoltzTraP2, band interpolation and Boltzmann transport (5 atoms, 3 bands, 444 irreducible k-points): 42 s on 4 vCPUs (Intel Xeon).", "Together these used 7.7 vCPU-minutes."]}}